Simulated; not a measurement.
{"formula": "MgCr5Se8", "space_group": "F-43m", "property": "lattice thermal conductivity", "of": {"temperature_K": 300}, "method": {"name": "the phonons' Boltzmann equation with three-phonon, four-phonon and isotope scattering but none by electrons or spins, and wave-like tunnelling between branches, on forces from r²SCAN", "program": "The DFT code, phono3py 4.13 and FourPhonon 1.3, with our own scripts for the force constants", "known_error": "In our test on six metals, against the lattice's part in published calculations that have the electrons' scattering, three came within 15% and three were about 2 to 4 times too high, and four carbides and nitrides that we checked for their high values were 4 to 9 times too high."}, "notes": ["The crystal is taken as perfectly ordered, and any mixing of its elements on one kind of site, as in a solid solution, would usually lower the conductivity, and greatly if their masses differ widely.", "The conductivity is a mean over directions, for the perfect lattice as it is at 0 K, whether or not that survives to this temperature.", "The force constants were fitted to the forces in 56 randomly displaced supercells, without the long-range forces of Born charges, which need a gap.", "The forces are those of the ferromagnetic state that was calculated, at 0 K. Heat that the spins carry is left out, and so is their scattering of phonons. That scattering would lower the lattice's part, above all where the spins are disordered.", "In r²SCAN the crystal has no gap, or one of under 0.1 eV. Heat that electrons carry, which is most of a good metal's, is left out, and so is their scattering of phonons. In our test, InAs, InSb and black phosphorus, whose calculated gaps are under 0.1 eV, came within 13% of their measured conductivities. Cu, TiC and θ-TaN came within 15% of the lattice's part in published calculations that have that scattering, but W was 4 times as high. Al was about 2 to 3.5 times as high as published even without it. TiN, HfN, TaC and NbC, which were checked for their high values, were 4 to 9 times as high as published lattice parts.", "The strongest bonds set the cubic forces' share, which says little of a loosely held atom.", "The carriers' medians are weighted by the heat that each mode carries, and that of the free path needn't be the product of the other two. These medians follow whichever modes still carry the heat, so more scattering can raise them.", "Branches are counted from the lowest at each wavevector.", "The phonons' mesh has 729 wavevectors, and a listed mode's share of the heat is that of all its equivalent wavevectors together. The modes nearest Γ also stand for the longer waves that the mesh misses, so their shares, and those of the lowest frequencies, depend on the mesh.", "Tunnelling between branches is in the conductivity, and is left out of the shares of the heat and of the medians.", "An element's sites are numbered in the order in which the structure lists them.", "The heat capacity and the diffusivity too are the vibrations' alone.", "The supercells' electrons are smeared by 0.2 eV, which weakens any anomaly that comes from the Fermi surface.", "Wavevectors q are in the reciprocal axes of the conventional cell.", "The remaining notes are on the crystal's structure and ground state.", "Without a U, r²SCAN can turn an insulating sulfide or selenide with moments into a metal, as r²SCAN did GaV₄S₈ in our tests, though most such metals had no gap in HSE06 either.", "r²SCAN can give a metal moments that are too large, or that the real one lacks, and can choose the wrong order.", "r²SCAN's large moments on Cr made several metals' volumes over 5% too large in our tests."], "caution": "Some of these results are doubtful; see the notes after them.", "values": {"conductivity_W_per_m_K": 3.9, "isotopically_pure_conductivity_W_per_m_K": 3.9, "conductivity_in_100_nm_grains_W_per_m_K": 2.5, "frequency_below_which_heat_is_carried_in_100_nm_grains_cm-1": {"50%": 50, "90%": 129}, "percent_of_heat_by_the_lowest_three_branches_in_100_nm_grains": 69, "lattice_thermal_diffusivity_mm2_per_s": 2.2, "isochoric_heat_capacity_MJ_per_m3_K": 1.79, "heat_carriers": {"median_free_path_nm": 38, "median_speed_km_per_s": 2.3, "median_lifetime_ps": 15, "percent_of_heat_capacity_that_carries_half_the_heat": 1.2}, "frequency_below_which_heat_is_carried_cm-1": {"50%": 44, "90%": 107}, "percent_of_heat_by_frequency_cm-1": {"0 to 40": 45, "40 to 60": 28, "60 to 80": 7, "80 to 100": 8, "100 to 120": 4, "120 to 140": 2, "140 to 160": 1, "over 160": 4}, "percent_of_heat_by_branch": {"1": 19, "2": 28, "3": 32, "4": 2, "5": 3, "6": 4, "7 to 42": 13}, "modes_that_carry_the_most_heat": [{"branch": 3, "at": "q = (1/9, 1/9, 1/9)", "equivalent_wavevectors": 8, "frequency_cm-1": 28, "speed_km_per_s": 4.6, "lifetime_ps": 87, "percent_of_heat": 13.7}, {"branch": 3, "at": "q = (1/3, 1/9, 1/9)", "equivalent_wavevectors": 24, "frequency_cm-1": 49, "speed_km_per_s": 4.0, "lifetime_ps": 17, "percent_of_heat": 4.4}, {"branch": 3, "at": "q = (2/9, 2/9, 0)", "equivalent_wavevectors": 12, "frequency_cm-1": 43, "speed_km_per_s": 4.0, "lifetime_ps": 24, "percent_of_heat": 3.4}, {"branch": 3, "at": "q = (2/9, 0, 0)", "equivalent_wavevectors": 6, "frequency_cm-1": 28, "speed_km_per_s": 3.9, "lifetime_ps": 33, "percent_of_heat": 2.7}, {"branch": 3, "at": "q = (2/9, 2/9, 2/9)", "equivalent_wavevectors": 8, "frequency_cm-1": 55, "speed_km_per_s": 4.3, "lifetime_ps": 28, "percent_of_heat": 2.6}, {"branch": 2, "at": "q = (4/9, 2/9, 0)", "equivalent_wavevectors": 24, "frequency_cm-1": 36, "speed_km_per_s": 2.2, "lifetime_ps": 36, "percent_of_heat": 2.6}, {"branch": 2, "at": "q = (5/9, 1/3, 1/9)", "equivalent_wavevectors": 48, "frequency_cm-1": 45, "speed_km_per_s": 2.4, "lifetime_ps": 15, "percent_of_heat": 2.5}, {"branch": 1, "at": "q = (1/3, 1/9, 1/9)", "equivalent_wavevectors": 24, "frequency_cm-1": 22, "speed_km_per_s": 2.6, "lifetime_ps": 20, "percent_of_heat": 2.5}], "heat_capacity_weighted_anharmonic_linewidth_percent_of_frequency": 1.1, "cubic_forces_at_classical_thermal_displacements_percent_of_harmonic": 19, "four_phonon_percent_of_heat_carrying_phonons_scattering": 8, "tunnelling_percent_of_conductivity": 5}, "structure": {"cell": {"a": 10.664}, "sites": [["Mg", "4a", 0, 0, 0], ["Cr", "4c", 0.25, 0.25, 0.25], ["Cr", "16e", 0.6252, 0.6252, 0.6252], ["Se", "16e", 0.3849, 0.3849, 0.3849], ["Se", "16e", 0.8628, 0.8628, 0.8628]], "relaxed_in": "r²SCAN", "starting_structure": "a calculated one from the Alexandria database"}, "ground_state": {"method": "r²SCAN", "program": "dft", "energy_above_hull_meV_per_atom": 30, "magnetic_order": "ferromagnetic"}, "notes_on_the_results": {"notes": ["Its phonons live so long that scattering by electrons, which is left out, may well dominate. So the conductivity may be several times too high, and fall too fast with temperature.", "The conductivity would be 14% higher without four-phonon scattering, and 3% lower in the relaxation-time approximation.", "Our own correction for the longest sound waves, which phono3py's mesh samples poorly, gives 11% of the conductivity.", "The grains' walls are taken to scatter every phonon. The conductivity in grains includes 0.20 W/(m K) of tunnelling, which was calculated again with the walls' scattering added to the modes' widths.", "Tunnelling isn't calculated again for the mean values without four-phonon scattering and with one isotope of each element, but is held at 0.21 W/(m K).", "By the fitted force constants, the lowest optical mode at Γ is 90 cm⁻¹, with 74% of its kinetic energy on Se (41% on Se2 and 32% on Se1) and 26% on Cr (26% on Cr2); and the lowest mode of the waves that double the cell, at L, is 35 cm⁻¹, moving the atoms mostly across the wavevector, with 75% of its kinetic energy on Se (40% on Se1 and 35% on Se2) and 23% on Cr (22% on Cr2). Under 40 cm⁻¹ the fit can be off by tens of cm⁻¹, and can hide a weak instability. A mode can be low because its atoms are heavy, so these shares needn't show which atom is held most loosely. But a separate calculation by frozen waves gave 12 cm⁻¹ for the lowest mode of the waves that double the cell. So at least one of the two calculations is off there, and the conductivity may be too.", "In its harmonic spectrum, by frozen waves, a mode at Γ or on the zone's boundary is too soft, beside the calculation's noise, to be sure of its frequency or that it's real.", "The remaining notes are on the crystal's structure and ground state.", "The gap depends on the magnetic order: on the k-points of the final runs in r²SCAN, an order with opposed spins at +12.7 meV per Cr has a gap of about 0.5 eV, where the given order has none.", "The Cr ions lie on a symmetry axis and, by a rough count from the net moment, may have their d level partly filled, and no run started from a Jahn–Teller distortion that alternates from ion to ion. So r²SCAN could have missed a gap that needs such a distortion, or an order of the orbitals or charges.", "The ground state's Fermi level lies about 0.3 eV below a gap of about 0.3 eV, with 1 hole between them for every 14 atoms."]}, "run_times": {"this_property": ["Drawing of randomly displaced supercells: 1 s on 4 vCPUs (Intel Xeon).", "r²SCAN single point, 60 runs (spin-polarised): from 57 s (42 atoms, 24 k-points) to 4.3 min (70 atoms, 30 k-points) on 16 vCPUs (AMD EPYC), summing to 1.8 h.", "phono3py and FourPhonon, phonon Boltzmann transport with three-phonon scattering and randomly sampled four-phonon processes, after a fit of force constants to given forces (14 atoms, 729 three-phonon q-points): 97 s on 16 vCPUs (AMD EPYC).", "Together these used 30 vCPU-hours."]}}